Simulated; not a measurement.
{"formula": "In2Ga4Al", "space_group": "Cmmm", "property": "Bader charges", "method": {"name": "r²SCAN, with Bader's analysis of the density", "program": "our DFT code", "known_error": "In our tests on over 100 crystals, our DFT code's and VASP's mean charges of an element differed by 0.01 e in the median, and by about 0.3 e at most, in perchlorates, where our DFT code's match a calculation with all the electrons."}, "notes": ["Sites are numbered by element in the order of the structure's list, and are given only where an element's atoms differ by 0.05 e or more.", "A Bader charge is not an oxidation state: in a salt it's usually smaller, and in an alloy it also counts how the atoms share the space.", "Our own script averages the atoms' charges, and gives any maximum of the density on a bond between two like atoms of a non-metal or metalloid to those atoms.", "Electrons between the atoms, as in an electride, count as an atom's unless the density has a maximum there."], "values": {"mean_charges_e": {"In": 0.06, "Ga": -0.19, "Al": 0.62}, "charges_of_unlike_sites_e": {"Ga1": -0.32, "Ga2": -0.05}, "mean_basin_volumes_Å3": {"In": 24.8, "Ga": 19.2, "Al": 14.2}}, "structure": {"cell": {"a": 3.088, "b": 30.169, "c": 3.022}, "sites": [["In", "4i", 0, 0.2021, 0], ["Ga", "4i", 0, 0.0602, 0], ["Ga", "4j", 0, 0.3758, 0.5], ["Al", "2c", 0.5, 0, 0.5]], "relaxed_in": "r²SCAN", "starting_structure": "a calculated one from the Alexandria database"}, "ground_state": {"method": "r²SCAN", "program": "our DFT code", "energy_above_hull_meV_per_atom": 109, "magnetic_order": "none"}, "run_times": {"this_property": ["Our DFT code, r²SCAN single point with Bader charges (7 atoms, 640 k-points): 22 s on 4 vCPUs (AMD EPYC)."]}}